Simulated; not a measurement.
{"formula": "ScV2O6", "space_group": "Cm", "property": "piezoelectric response", "method": {"name": "r²SCAN+U (U = 1 eV on V), from the Berry phases and stresses of strained cells, the Born charges and the vibrations at Γ, at 0 K, with those charges from Berry phases, and with the electronic permittivity in HSE06, in its magnetic order", "program": "dft", "known_error": "In our tests of r²SCAN on three crystals like wurtzite, d₃₃ was 2 to 20% from the measured one, and a soft crystal's coefficients, or those whose electrons' and atoms' parts largely cancel, can be much further off; none of those tests was on a magnet."}, "notes": ["Perturbation theory here doesn't take r²SCAN with spin, so the electronic permittivity, on which k² and g rest in part, is HSE06's. In our tests HSE06's electronic permittivity was 5% below the measured one in MnO, and 7 to 25% below PBEsol+U's in four oxides.", "The coefficients are the independent ones of one domain, in Voigt's notation, with x along a and y in the plane of a and b. e is for a held strain, and d for a free crystal.", "The remaining notes are on the crystal's structure and ground state.", "r²SCAN+U can choose the wrong magnetic order, or give one to a crystal that really has none.", "A U can give moments to a compound with one d electron that really has none, as it does the metal SrVO₃, and VO₂, whose ions really pair."], "caution": "The crystal's structure or ground state is in some doubt; see the notes after the results.", "values": {"largest_longitudinal_e_C_per_m2": 0.99, "largest_longitudinal_d_pC_per_N": null, "largest_shear_d_pC_per_N": 24.4, "size_of_hydrostatic_d_pC_per_N": null, "largest_longitudinal_g_mV_m_per_N": null, "largest_thickness_coupling_k2_percent": 3.7, "largest_shear_thickness_coupling_k2_percent": 7.2, "largest_clamped_film_e31f_C_per_m2": 0.8, "largest_harvesting_figure_GPa": 5.1, "e_C_per_m2": {"e11": -0.12, "e12": 0.46, "e13": -0.07, "e15": 0.09, "e24": 0.92, "e26": 0.35, "e31": 0.04, "e32": 0.51, "e33": -0.06, "e35": -0.08}, "d_pC_per_N": null, "elastic_constants_GPa": {"C11": 71.2, "C12": 9.5, "C13": 35.2, "C22": 160, "C23": 71.5, "C33": 112, "C44": 62.1, "C55": 48.7, "C66": 27.2, "C15": -35.3, "C25": 7.7, "C35": -42.0, "C46": 4.8}}, "structure": {"cell": {"a": 10.081, "b": 3.49, "c": 6.942, "beta": 100.02}, "sites": [["Sc", "2a", 0, 0, 0], ["V", "2a", 0.2388, 0, 0.6653], ["V", "2a", 0.7427, 0, 0.3027], ["O", "2a", 0.0961, 0, 0.7479], ["O", "2a", 0.196, 0, 0.3746], ["O", "2a", 0.3691, 0, 0.8595], ["O", "2a", 0.6008, 0, 0.0916], ["O", "2a", 0.7717, 0, 0.5945], ["O", "2a", 0.8867, 0, 0.2185]], "relaxed_in": "r²SCAN+U (U = 1 eV on V)", "starting_structure": "a calculated one from the Alexandria database"}, "ground_state": {"method": "r²SCAN+U", "program": "dft", "energy_above_hull_meV_per_atom": 54, "magnetic_order": "ferromagnetic", "kind_of_order_is_decided_in_this_method": false}, "notes_on_the_results": {"notes": ["The longitudinal e is largest in size along (x, y, z) = (0.26, 0.82, 0.51), at +0.99 C/m². Of that, −0.08 comes from the electrons with the atoms held, and +1.07 from the atoms' shifts.", "A plate's most nearly longitudinal thickness vibration has a coupling k² of up to 3.7%, with the plate's normal along (x, y, z) = (0.53, 0.72, 0.45). Along it, the static permittivity with the cell held is 17.9, and the stiffness against stretching is 118 GPa. A shear thickness vibration's k² is up to 7.2%, with the normal along b. Its motion is along (x, y, z) = (0.16, 0.00, 0.99), with an e of 0.97 C/m² in size and a stiffness at zero field of 62.8 GPa. The static permittivity along that normal is 21.7.", "In a film that its substrate holds in the plane, the transverse coefficient e₃₁,f, which is the charge on its faces for a stretch in the plane, is up to 0.80 C/m² in size, with the film's normal along (x, y, z) = (0.41, 0.69, 0.59). With that normal, e₃₁,f is −0.80 C/m² for a stretch along (x, y, z) = (−0.18, 0.70, −0.69), against −0.06 for one across that. Of the −0.80, −0.05 comes from the electrons with the atoms held, and −0.75 from the atoms' shifts, to which the vibration at 118 cm⁻¹ (70% O and 27% V, by kinetic energy) gives −0.90. The harvesting figure e₃₁,f²/ε is up to 5.1 GPa, with the normal along (x, y, z) = (0.59, 0.00, 0.81), where e₃₁,f is 0.79 C/m² in size and the film's relative permittivity is 14.0.", "The strain coefficients d are too unsure to count one by one, since together they would change by more than a quarter with C₁₁, C₂₂, … C₆₆ each 1 GPa stiffer and the vibrations stiffer by their likely error. Most of that change comes from the vibrations, the lowest of which is at 118 cm⁻¹. So stiffened, the largest longitudinal d would be 10.8 pC/N and a plate's largest voltage coefficient g would be 84.3 mV m/N. The largest shear coefficient is less sensitive, and is 24.4 pC/N in size, with the field along (x, y, z) = (0.46, 0.52, 0.72). The hydrostatic coefficient is too unsure to count as a result, since a small error in the forces would change it by more than a quarter.", "Those oversensitive figures came out as follows: the largest longitudinal d 16.2 pC/N, a plate's largest g 122.5 mV m/N and the hydrostatic coefficient 4.7 pC/N.", "For comparison, the crystal was relaxed again and calculated wholly in PBEsol, with a U of 2.4 eV on V. Its volume there is 1.4% larger. That gives a largest longitudinal e of 1.04 C/m² and d of 11.3 pC/N. That relaxation, and any run in PBEsol with phonons or Berry phases, count in this record's times, but not in its values.", "The remaining notes are on the crystal's structure and ground state.", "The magnetic order is undecided, since the lowest states are too close to rank with confidence."]}, "run_times": {"this_property": ["r²SCAN+U finite-difference Γ-point phonons with their ground state (9 atoms, 384 k-points, spin-polarised): 14 min on 16 vCPUs (AMD EPYC).", "r²SCAN+U single point with Berry-phase polarisation, 46 runs (9 atoms, spin-polarised): from 44 s (726 k-points) to 3.4 min (1,183 k-points) on 16 vCPUs, summing to 68 min.", "HSE06 single point (9 atoms, 80 k-points, spin-polarised): 31 min on 16 vCPUs (Intel Xeon).", "HSE06 DFPT permittivity and Born charges with their ground state (9 atoms, 80 k-points, spin-polarised): 3.9 h on 32 vCPUs (AMD EPYC).", "PBEsol+U single point, 5 runs (9 atoms, spin-polarised): from 8 s (48 k-points, light settings) to 34 s (384 k-points) on 4 vCPUs, summing to 97 s.", "PBEsol+U search for the lowest filling of the orbitals, 2 runs (9 atoms, 30 k-points, spin-polarised, light settings): 4 to 7 s each on 4 vCPUs.", "PBEsol+U relaxation (9 atoms, 162 k-points, spin-polarised, 11 steps): 46 s on 16 vCPUs (AMD EPYC).", "PBEsol+U single point with band energies (9 atoms, 384 k-points, bands at 264 k-points, spin-polarised): 24 s on 16 vCPUs (AMD EPYC).", "PBEsol+U single point with band energies (9 atoms, 384 k-points, bands at 15 k-points, spin-polarised): 56 s on 4 vCPUs (Intel Xeon).", "PBEsol+U DFPT Γ-point phonons, permittivity and Born charges with their ground state (9 atoms, 384 k-points, 384-point k-mesh for the field's response in a reduced basis, spin-polarised): 9.7 min on 16 vCPUs (AMD EPYC).", "PBEsol+U single point with Berry-phase polarisation, 9 runs (9 atoms, 1,183 k-points, spin-polarised): 55 s to 2.1 min each on 16 vCPUs (AMD EPYC), summing to 13 min.", "Together these used 162 vCPU-hours."]}}